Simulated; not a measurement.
{"formula": "Bi3InSn2Se8", "space_group": "C2/m", "property": "point defect", "of": {"defect": "Li on Sn's site"}, "method": {"name": "DD-RSH-CAM supercell at one k-point, with the atoms held where r²SCAN+rVV10 left them after a search in PBEsol, and corrected for its size", "program": "VASP 6.6.1, with our DFT code for the band gap and the permittivities, and pydefect 0.10.1 for the correction", "known_error": "Four deep acceptors' levels were 0.4 to 1.2 eV deeper than measured."}, "notes": ["Charges from +1 to −1 were calculated, in a supercell of 70 atoms whose images lie 12.4 Å apart. There, at one mean-value k-point, away from Γ, VASP relaxed ten defect structures with PBEsol, and then, with r²SCAN+rVV10, the best at each charge that the defect held. A relaxation stops, often at its first step in the second functional, once it is predicted to gain under 4 meV more in the first or 8 meV in the second, and that gain is counted. One that runs out of steps may have up to 50 meV left. The size correction (after Kumagai and Oba) uses a static permittivity of 26 to 69 by axis.", "This Li has no valence electron left to give once the defect's charge is −1, so at +1 the further holes are on the host's atoms. Only the nearest neighbours are listed, so longer bonds may be left out.", "The remaining notes are on the crystal's structure and ground state.", "Without spin–orbit coupling, the gap in r²SCAN+rVV10 of a compound of Pb, Bi or Po can be far wider than the real one, as it is in PbTe and Bi₂Te₃.", "With spin–orbit coupling a gap in r²SCAN+rVV10 is usually too narrow, so it needn't be nearer the real one than the gap without."], "structure": {"cell": {"a": 13.636, "b": 4.123, "c": 15.429, "beta": 114.09}, "sites": [["Bi", "2a", 0, 0, 0], ["Bi", "4i", 0.3495, 0, 0.1396], ["In", "2d", 0, 0.5, 0.5], ["Sn", "4i", 0.2819, 0, 0.6428], ["Se", "4i", 0.0028, 0, 0.1918], ["Se", "4i", 0.1184, 0, 0.4648], ["Se", "4i", 0.3354, 0, 0.9365], ["Se", "4i", 0.3397, 0, 0.3209]], "relaxed_in": "r²SCAN+rVV10", "starting_structure": "a calculated one from the Open Quantum Materials Database"}, "values": {"host_band_gap_eV": 0.6, "stable_charges": [1, -1], "transition_levels": [{"charges": "+1/-1", "above_valence_band_eV": 0.22, "below_conduction_band_eV": 0.37}]}, "ground_state": {"method": "r²SCAN+rVV10", "program": "our DFT code", "energy_above_hull_meV_per_atom": 8, "magnetic_order": "none"}, "notes_on_the_results": {"notes": ["VASP then ran DD-RSH-CAM on three of the defect's structures and on the perfect cell, with the atoms held. Those are the states that were stable in r²SCAN or might become so, and the hybrid hasn't tested any other charge. The valence-band top is the perfect cell's highest level, moved by r²SCAN's step from its k-point to the true top, and the gap of 0.6 eV is DD-RSH-CAM's by our DFT code. Spin–orbit coupling is left out, and may narrow that gap by up to about 1 eV. DD-RSH-CAM's share of exact exchange falls from 100% at short range to 7% at long range, which is the inverse of the crystal's electronic permittivity, and is half way between at 0.4 Å.", "As the Fermi level rises through the gap, the defect's charge goes from +1 to −1. (+1/−1) lies 0.22 eV above the valence-band top and 0.37 eV below the conduction-band bottom. It takes more than one electron at once (negative U), and there the charge 0 lies 0.15 eV higher.", "Counting from the valence-band top, the study from r²SCAN+rVV10's energies, in HSE06's gap of 0.7 eV, has (+1/−1) at 0.17 eV. That puts (+1/−1) 0.48 eV below HSE06's conduction-band bottom.", "At a charge of −1, it has 5 Se at 2.52 to 3.27 Å, where Sn had 5 Se at 2.74 to 3.27 Å, and lies 0.3 Å off the site. At a charge of +1, it has 5 Se at 2.62 to 3.18 Å, where Sn had 5 Se at 2.74 to 3.27 Å, and lies 0.3 Å off the site, and one Sn atom has moved 0.7 Å towards the defect's site.", "The remaining notes are on the crystal's structure and ground state.", "Spin–orbit coupling takes the ground state's density of states at the Fermi level from 0.00 to 0.03 per eV per atom."]}, "run_times": {"this_property": ["Our DFT code, r²SCAN DFPT permittivity and Born charges with their ground state (14 atoms, 135 k-points, 270-point k-mesh for the density and further k-points of its own for the field's response): 10 s on one H100 GPU.", "Our DFT code, RPA@r²SCAN dielectric matrix at one q-point with its ground state (14 atoms, 3 k-points, 1,652 empty bands, 150 eV screening cutoff): 57 s on 16 vCPUs (AMD EPYC).", "Our DFT code, DD-RSH-CAM single point (14 atoms, 40 k-points): 2.7 min on 32 vCPUs (AMD EPYC).", "Our DFT code, DD-RSH-CAM's screened stand-in single point with band energies (14 atoms, 40 k-points, bands at 4 k-points): 4.2 min on 32 vCPUs (Intel Xeon).", "Our DFT code, r²SCAN single point (14 atoms, 36 k-points): 12 s on 4 vCPUs (AMD EPYC).", "Our DFT code, r²SCAN single point (14 atoms, 135 k-points): 10 s on 16 vCPUs (Intel Xeon).", "Our DFT code, r²SCAN single point with band energies, 3 runs (14 atoms, 80 k-points): from 26 s (bands at 10 k-points) to 75 s (bands at 98 k-points) on 4 vCPUs (Intel Xeon), summing to 2.2 min.", "Our DFT code, r²SCAN single point with band energies, 3 runs (14 atoms): from 7 s (64 k-points, bands at 4 k-points) to 15 s (80 k-points, bands at 10 k-points) on 16 vCPUs, summing to 32 s.", "Our DFT code, HSE06 single point with band energies (14 atoms, 40 k-points, bands at 4 k-points): 3.2 min on 32 vCPUs (AMD EPYC).", "Our DFT code, r²SCAN DFPT Γ-point phonons, permittivity and Born charges with their ground state (14 atoms, 135 k-points, 270-point k-mesh for the density and further k-points of its own for the field's response): 5.9 min on 16 vCPUs (AMD EPYC).", "pydefect, finite-size charge corrections, 12 runs: 2 to 3 s each on 4 vCPUs (AMD EPYC), summing to 28 s.", "Its runs, timed or not, include those on the perfect crystal, and the semilocal search for the defect's structures."]}}